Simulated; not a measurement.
{"formula": "GdIr2", "space_group": "Fd-3m", "property": "relaxed structure and ground state", "method": {"name": "PBEsol", "program": "dft", "in_general": "The crystal is relaxed with density functional theory in a plane-wave PAW code, using PBEsol, a GGA functional, with spin. DFT starts from a learned potential's guess (PET-MAD or PET-OMat) where that lies near the starting structure, and from the starting structure too where the guess goes far. A few collinear magnetic orders are tried wherever a moment survives, and the relaxation keeps the starting symmetry unless such an order lowers it. All this is at 0 K, for perfectly ordered crystals, without zero-point energy, spin–orbit coupling, a Hubbard U or long-range dispersion forces."}, "values": {"volume_Å3_per_atom": 17.67, "density_g_per_cm3": 16.97, "formation_energy_eV_per_atom": -0.767, "band_gap_eV": 0.0, "magnetic_order": "ferromagnetic", "net_spin_moment_μB_per_formula_unit": 7.02, "largest_atomic_spin_moment_μB": 6.97}, "structure": {"origin_choice": 2, "cell": {"a": 7.512}, "sites": [["Gd", "8a", 0.125, 0.125, 0.125], ["Ir", "16d", 0.5, 0.5, 0.5]], "relaxed_in": "PBEsol", "starting_structure": "a measured one from the Crystallography Open Database", "before_relaxation": {"space_group": "Fd-3m", "origin_choice": 2, "cell": {"a": 7.55}, "sites": [["Gd", "8a", 0.125, 0.125, 0.125], ["Ir", "16d", 0.5, 0.5, 0.5]]}}, "measured": ["Measured at an unlisted temperature: a = 7.550 Å (Compton and Matthias, Acta Crystallographica 12, 651, 1959; COD 2310173). The relaxed volume is 1.5% smaller."], "notes_on_the_results": {"notes": ["Relaxed GdIr₂: space group Fd-3m, 6 atoms in the primitive cell, 17.67 Å³ per atom, 16.97 g/cm³", "Neighbours: Gd has 12 Ir at 3.11 Å and 4 Gd at 3.25 Å. Ir has 6 Ir at 2.66 Å and 6 Gd at 3.11 Å [icosahedron].", "Formation energy: −0.767 eV per atom, from hcp Gd (space group P6_3/mmc, antiferromagnetic in PBEsol, unlike the real metal) and fcc Ir (space group Fm-3m).", "Magnetism: ferromagnetic, with a net moment of 7.02 μB per formula unit (μ₀M = 1.543 T). The moments within atomic spheres, whose radii are about 0.4 of each atom's shortest bond and so grow with it, are Gd 6.97, Ir −0.04 μB.", "This is the lowest state found from five collinear starts. On the structure relaxed from parallel spins, rougher runs with fewer k-points give the states these energies in meV per Gd, by the share of Gd–Gd pairs that are opposed: parallel, 0; 3/4 at 3.25 Å, +6.1; 1/4 at 3.25 Å, +7.8; half at 3.25 Å, +8.5; all at 3.25 Å, +9.5. With the full k-points, and relaxed only where that promised a gain, the best other state lies 6.7 meV per Gd higher.", "Band gap (PBEsol): none, so it is a metal. The density of states at the Fermi level, averaged over about 0.1 eV, is 0.47 per eV per atom. Its spin polarisation is 10%, in favour of the majority spin."]}, "run_times": {"this_calculation": ["PBEsol single point, 9 runs (spin-polarised): from 6 s (6 atoms, 5×5×5 k-mesh) to 27 s (12 atoms, 216 k-points, light settings) on 4 vCPUs (AMD EPYC), summing to 1.9 min.", "PBEsol single point (12 atoms, 512 k-points, spin-polarised): 13 s on 16 vCPUs (Intel Xeon).", "PBEsol relaxation (6 atoms, 7×7×7 k-mesh, spin-polarised, 4 steps): 11 s on 4 vCPUs (AMD EPYC).", "PBEsol single point with band energies (6 atoms, 1,024 k-points, bands at 83 k-points, spin-polarised): 18 s on 4 vCPUs (Intel Xeon).", "Together these used 13 vCPU-minutes."]}}